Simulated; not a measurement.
{"formula": "MgMn2Fe2(PO4)4", "space_group": "Pm", "property": "orbital make-up of the electronic states", "method": {"name": "r²SCAN+U (U = 1.7 eV on Mn and 2.5 eV on Fe), with Löwdin's projections of the states", "program": "our DFT code", "known_error": "In our tests on eleven compounds of Cr to Ni, VASP's U, which acts on other orbitals than our DFT code's, gave the d states 1 to 9 points more of the valence edge, in one made the lowest empty state another band's, and moved the d states' centre up by up to 0.4 eV and the anion's p down by up to 0.6 in the five where those were compared, while another choice of orbitals often changes a share by 10 to 60% of itself."}, "notes": ["Our DFT code projects the states on free atoms' orbitals, made orthogonal by Löwdin's method, and our own script averages over energy, so counts and shares are approximate.", "A shell's centre is the mean energy of the middle 80% of its filled states, over all its element's atoms, and its marks are the means around their 10% and 90% points. Its count includes its share of the bonds, so a formally empty shell has one too.", "What a shell has below the lowest energy that is counted, as in the 2s bands of N, O and F, is left out, so its count can be short.", "Energies are from the Fermi level, and states are counted down to −12 eV. A shell may have gaps between its marks, so its centre is a mean and needn't be a level. Weight in a distant band can pull a mark far out, and the centre too.", "The U lowers the filled states of the shell that it acts on and raises the empty ones, so these figures depend on its size.", "Densities of states are of both spins, and are converged to about 5%, except beside narrow peaks and in dips. Those at the Fermi level are averaged over about 0.1 eV, so beside a steep edge they take in its tail.", "The rest of the states lies in shells that aren't named, such as most elements' outer s, or in no orbital, as between the atoms. Most metals' empty p shells aren't projected on, so their neighbours' counts and shares take in part of that weight.", "The remaining notes are on the crystal's structure and ground state.", "r²SCAN+U can choose the wrong magnetic order, or give one to a crystal that really has none."], "caution": "The crystal's structure or ground state is in some doubt; see the notes after the results.", "values": {"filled_shells": {"Mn 3d": {"electrons_per_atom": 5.1, "centre_eV": -3.56, "lower_mark_eV": -6.4, "upper_mark_eV": -1.3}, "Fe 3d": {"electrons_per_atom": 5.8, "centre_eV": -6.07, "lower_mark_eV": -8.7, "upper_mark_eV": -2.1}, "P 3p": {"electrons_per_atom": 1.0, "centre_eV": -6.94, "lower_mark_eV": -8.3, "upper_mark_eV": -4.1}, "O 2p": {"electrons_per_atom": 5.1, "centre_eV": -4.79, "lower_mark_eV": -8.3, "upper_mark_eV": -2.3}}, "states_at_the_fermi_level_per_eV_per_atom": 0.21, "mean_states_per_eV_per_atom_in_ranges_from_the_fermi_level": {"−1.5 to 0 eV": 0.078, "−0.3 to 0 eV": 0.12, "0 to 0.3 eV": 0.12, "0 to 1.5 eV": 0.12}, "shares_at_the_fermi_level_percent": {"Fe 3d": 71, "O 2p": 15, "Mn 3d": 11, "the rest": 2}, "states_at_the_fermi_level_per_eV_per_atom_of_its_element": {"Mn 3d": 0.3, "Fe 3d": 1.91, "P 3p": 0.006, "O 2p": 0.05}}, "structure": {"cell": {"a": 4.975, "b": 5.883, "c": 10.087, "beta": 91.06}, "sites": [["Mg", "1a", -0.0008, 0, -0.0027], ["Mn", "1a", 0.4082, 0, 0.8114], ["Mn", "1b", 0.8346, 0.5, 0.7588], ["Fe", "1a", 0.9847, 0, 0.3392], ["Fe", "1b", 0.4659, 0.5, 0.2881], ["P", "1a", 0.5244, 0, 0.1588], ["P", "1a", 0.8416, 0, 0.64], ["P", "1b", 0.0286, 0.5, 0.4584], ["P", "1b", 0.3032, 0.5, 0.9641], ["O", "1a", 0.1397, 0, 0.6636], ["O", "1a", 0.2157, 0, 0.1629], ["O", "1a", 0.6093, 0, 0.0117], ["O", "1a", 0.7602, 0, 0.4959], ["O", "1b", 0.0801, 0.5, 0.6078], ["O", "1b", 0.2845, 0.5, 0.1146], ["O", "1b", 0.5908, 0.5, 0.916], ["O", "1b", 0.7278, 0.5, 0.4305], ["O", "2c", 0.1498, 0.2847, 0.9083], ["O", "2c", 0.1749, 0.2991, 0.3868], ["O", "2c", 0.6543, 0.2057, 0.2298], ["O", "2c", 0.7009, 0.1985, 0.7167]], "relaxed_in": "r²SCAN+U (U = 1.7 eV on Mn and 2.5 eV on Fe)", "starting_structure": "a calculated one from the Alexandria database"}, "ground_state": {"method": "r²SCAN+U", "program": "our DFT code", "energy_above_hull_meV_per_atom": 72, "magnetic_order": "antiferromagnetic", "kind_of_order_is_decided_in_this_method": false}, "notes_on_the_results": {"notes": ["Within 1.5 eV of the Fermi level the density of states, per eV and atom and averaged over about 0.1 eV, is highest (0.53) at +1.10 eV. It stays above half of that from +0.98 to +1.18 eV. Unaveraged, it is under 0.002, as in a gap or a very light band, from about +0.34 to +0.94 eV.", "The remaining notes are on the crystal's structure and ground state.", "The magnetic order is undecided, since the lowest states are too close to rank with confidence.", "The electrons with a U may settle in several states, and this is the lowest that a search found in this cell.", "The ground state's Fermi level lies about 0.3 eV above a gap of about 0.3 eV, with 2 electrons between them for every 50 atoms, and about 0.3 eV below a gap of about 0.7 eV, with 2 holes between them for every 50 atoms.", "The crystal comes out as a metal with its U, which suits insulators: a U favours moments, and an order of charges or orbitals that would open a gap can be missed."]}, "run_times": {"this_property": ["Our DFT code, r²SCAN+U single point with density of states (50 atoms, 126 k-points, 572-point k-mesh for the density of states, spin-polarised): 27 min on 16 vCPUs (AMD EPYC)."]}}